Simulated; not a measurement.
{"formula": "CaAuGa2Al", "space_group": "Imm2", "property": "relaxed structure and formation energy", "method": {"name": "r²SCAN", "program": "our DFT code", "known_error": "On alloys and other crystals with few anions or none in our tests, it missed measured formation enthalpies by 0.05 eV per atom and volumes by 1.5% on average. Its competing phases and elements may have used any of our builds. Put on one zero, their energies agreed within 0.13 meV per atom in nine of ten, but about one magnetic run in fifty ended in another state."}, "notes": ["A learned potential took the relaxation's first steps, and DFT finished it. No distortion of lower symmetry was looked for, except any that an order of spins or orbitals brings, so the crystal may be unstable against one.", "The values with spin–orbit coupling rest on a further run, with no atom moved. All the others leave it out. In our tests on six compounds, our DFT code and VASP differed by 0.01 eV per atom on average in the coupling's effect on the formation energy.", "The hull is built from a list of measured and predicted phases of these elements, in the same method. Most of those were relaxed by a learned potential and then loosely by DFT, which in a few left the potential's cell as it was.", "In our tests the cohesive energies of 22 transition metals missed by 0.4 eV per atom on average, and a compound carries its elements' errors in proportion.", "The states at the Fermi level are averaged over about 0.1 eV.", "A label such as Ga1 counts that element's sites, in the structure's order.", "The formation energy is relative to fcc Ca, fcc Au, α-Ga and fcc Al.", "Our list of phases has no other structure of this formula, so none was compared."], "values": {"formation_energy_eV_per_atom": -0.588, "energy_above_hull_meV_per_atom": 0, "cohesive_energy_eV_per_atom": 3.54, "band_gap_eV": 0.0, "states_at_fermi_level_per_eV_per_atom": 0.32, "unenhanced_sommerfeld_coefficient_mJ_per_K2_per_mol_of_atoms": 0.75, "density_g_per_cm3": 6.83, "volume_Å3_per_atom": 19.63, "magnetic_order": "none", "formation_energy_with_spin_orbit_eV_per_atom": -0.602, "band_gap_with_spin_orbit_eV": 0.0, "states_at_fermi_level_with_spin_orbit_per_eV_per_atom": 0.31, "dimensions_of_bonding": 3, "is_polar": true, "nearest_neighbours_Å": {"Au–Ga": 2.55, "Au–Al": 2.59, "Ga–Ga": 2.59, "Ca–Ga": 3.18}, "neighbours": {"Ca": "8 Ga (4 at 3.18, 2 at 3.52 and 2 at 3.57 Å), 4 Au at 3.19 Å and 4 Al (2 at 3.54 and 2 at 3.55 Å)", "Au": "3 Ga (1 at 2.55 and 2 at 2.64 Å), 2 Al at 2.59 Å and 4 Ca at 3.19 Å", "Ga1": "1 Au at 2.55 Å, 2 Ga at 2.59 Å, 2 Al at 2.64 Å and 4 Ca at 3.18 Å", "Ga2": "2 Ga at 2.59 Å, 2 Au at 2.64 Å, 4 Al at 2.92 Å and 4 Ca (2 at 3.52 and 2 at 3.57 Å)", "Al": "2 Au at 2.59 Å, 6 Ga (2 at 2.64 and 4 at 2.92 Å) and 4 Ca (2 at 3.54 and 2 at 3.55 Å) [distorted cuboctahedron]"}, "lowest_mixture_of_other_formulas": [{"formula": "CaAuGa3", "space_group": "Cmcm", "share_of_atoms": 0.5, "formation_energy_eV_per_atom": -0.56, "structure_is_by_analogy": true}, {"formula": "CaAuGaAl2", "space_group": "I4mm", "share_of_atoms": 0.5, "formation_energy_eV_per_atom": -0.617, "structure_is_from": "OQMD"}], "energy_above_that_mixture_meV_per_atom": 0}, "structure": {"cell": {"a": 4.098, "b": 4.15, "c": 11.541}, "sites": [["Ca", "2a", 0, 0, 0], ["Au", "2a", 0, 0, 0.3881], ["Ga", "2a", 0, 0, 0.6091], ["Ga", "2b", 0, 0.5, 0.2464], ["Al", "2b", 0, 0.5, 0.7503]], "relaxed_in": "r²SCAN", "before_relaxation": {"source": "a calculated one from the Alexandria database", "space_group": "Imm2", "cell": {"a": 4.14, "b": 4.177, "c": 11.699}, "sites": [["Ca", "2a", 0, 0, 0], ["Au", "2a", 0, 0, 0.388], ["Ga", "2a", 0, 0, 0.6082], ["Ga", "2b", 0, 0.5, 0.2453], ["Al", "2b", 0, 0.5, 0.75]]}}, "notes_on_the_results": {"notes": ["The relaxed crystal is itself among the listed phases, one from Alexandria.", "No moments survive from a start with parallel spins."]}, "run_times": {"relaxation_and_ground_state": ["The learned potential PET-MAD, first guess at the structure, which DFT may not use (5 atoms): 17 s on 4 vCPUs (AMD EPYC).", "Our DFT code, r²SCAN single point, 4 runs (5 atoms): from 9 s (120 k-points, spin-polarised) to 17 s (864 k-points) on 4 vCPUs (AMD EPYC), summing to 52 s.", "Our DFT code, r²SCAN relaxation (5 atoms, 392 k-points, 6 steps): 20 s on 4 vCPUs (AMD EPYC).", "Our DFT code, r²SCAN relaxation (5 atoms, 864 k-points, 5 steps): 10 s on 16 vCPUs (AMD EPYC).", "Our DFT code, r²SCAN single point with band energies (5 atoms, 480 k-points, bands at 331 k-points): 19 s on 4 vCPUs (AMD EPYC).", "Our DFT code, r²SCAN single point with density of states (5 atoms, 243 k-points, 1,944-point k-mesh for the density of states): 16 s on 4 vCPUs (AMD EPYC).", "Our DFT code, r²SCAN+SOC single point with density of states (5 atoms, 243 k-points, 1,944-point k-mesh for the density of states): 21 s on 16 vCPUs (AMD EPYC).", "Together these used 17 vCPU-minutes."]}}